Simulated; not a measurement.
{"material": "amorphous SiO₂/largely crystalline HfO₂ with an oxide layer of 75% Ga and 25% Ba", "family": "dipole layers between amorphous silica and largely crystalline hafnia", "design": {"dopant": "Ga", "codopant": "Ba", "share": 25}, "added_cations_1e14_per_cm2": {"Ba": 1.81, "Ga": 5.44}, "method": "Learned potentials made this structure. NEP89 quenched the two films, and PET-MAD relaxed them, and then, with every mass set to 25 u, melted the middle of the stack at 5000 K, held it at 3200 K for 4.5 ps, cooled it to 1400 K in 9 ps and then to 100 K, and relaxed it. r²SCAN at 500 eV (PAW, Γ point, dipole correction) then relaxed it for up to 12 steps, towards 0.12 eV/Å. Atoms tagged 0 stayed where the potentials put them, and those tagged 2 moved as one body. The undoped stacks' and crystalline oxides' values were calculated beforehand in the DFT code, with the same PAW files. A threshold shift is the vacuum step of a blank, which is the same stack with a layer of HfO₂, less this stack's.", "check_against_measurements": "This method missed its check: for six elements, differences between mean shifts were 0.32 V off, where 0.25 was allowed and predicting no change gives 0.44. That supports a large change's direction, and not its size. The other quantities are unchecked. No measured shift was compared for Ba. No measured shift was compared for Ga.", "limits": "There is no silicon channel, gate metal or fixed charge, and the layer was put at the interface by hand. The potentials have no explicit long-range electrostatics. PET-MAD's energies favour large dipoles more than r²SCAN's do, so it probably exaggerates differences between layers. The slab's free faces can set its gap. The melt's height is fixed by an assumed volume for each oxide, which the added thickness mostly repeats.", "note": "This is one small glass. Its step scatters from glass to glass by 0.6 to 1.2 V, depending on the layer, so only the mean of many is a prediction. A state's shares are as the DFT code divides it among the atoms, and another division would give other shares.", "zero_of_the_shifts": "The blank only adds HfO₂ to HfO₂, which should shift nothing, yet its vacuum step lies 0.26 ± 0.05 V from that of the stack with no layer, for an unknown cause. So the zero of these shifts is unsure by about that much, and those from the blank were mostly more negative than the measured ones.", "threshold_shift_of_all_cells_V": {"mean": -0.39, "standard_error": 0.079, "cells": 128, "mean_from_the_stack_with_no_layer": -0.126}, "r2SCAN": {"vacuum_step_hafnia_less_silica_eV": 0.284, "slab_gap_eV": 3.286, "highest_filled_state_shares": {"Si": 0.0, "O": 0.95, "Hf": 0.05, "Ba": 0.0, "Ga": 0.0}, "lowest_empty_state_shares": {"Si": 0.42, "O": 0.55, "Hf": 0.0, "Ba": 0.01, "Ga": 0.01}, "threshold_shift_V": -2.201, "largest_force_left_eV_per_angstrom": 0.069, "dopants": {"Ba": {"effective_coordination_number": 8.21, "oxygen_bond_angstrom": 2.85, "share_of_its_oxygens_on_Si": 0.65, "share_of_its_oxygens_on_Hf": 0.53}, "Ga": {"effective_coordination_number": 4.28, "oxygen_bond_angstrom": 1.882, "share_of_its_oxygens_on_Si": 0.32, "share_of_its_oxygens_on_Hf": 0.68}}, "Si_O_Si_bridges": 43, "oxygens_on_one_Si": 10, "O_O_bonds": 0}, "structure_from_the_learned_potentials": {"cell_angstrom": [10.5, 10.5, 29.0], "elements": "Si Si O O Si O Si O O O O O Si O O O Si O O O O Si O O Si O O O O O Si O O O O O O Si O O Si O O O Si O O O O O O Si O Si O O O Si O Si Si O Si Si Si Si Si O Si O Si O O O O Hf O Hf O O Hf O O Hf Hf Hf O Hf Hf O Hf O O O O O O O O Hf Hf O O O Hf Hf O Hf O O O O O Hf O O Hf Hf O O O Hf O O O O O Hf O O O Hf Hf O O O O Hf Hf Hf O O O O Ba O O Ga Ga O Ga O O O Ba O Ga O O O Ga Ga O", "tags": "1110110010101001010011110011100110001110111001110010000001111010000001102221222211111211211112222121222122122211211222111121112111222122112121211111111111111111111", "positions_angstrom": [[9.333, 8.25, 11.511], [0.096, 4.857, 11.411], [7.858, 7.787, 11.976], [8.092, 8.083, 7.855], [0.193, 2.739, 9.172], [8.121, 8.204, 14.618], [3.524, 4.917, 7.88], [3.116, 3.634, 6.936], [1.308, 10.064, 9.994], [4.098, 6.416, 5.388], [0.172, 4.206, 12.869], [0.769, 2.7, 5.959], [0.158, 0.225, 10.903], [2.774, 8.664, 6.358], [2.64, 6.227, 7.521], [5.493, 1.484, 9.758], [5.498, 5.743, 6.02], [0.534, 3.988, 10.108], [1.29, 6.825, 5.432], [4.812, 10.078, 5.952], [3.001, 8.134, 10.249], [4.507, 4.611, 10.714], [1.219, 6.089, 11.272], [3.553, 0.338, 10.909], [6.309, 0.128, 6.146], [5.06, 5.32, 7.527], [5.832, 7.39, 13.57], [3.864, 5.878, 11.492], [3.568, 4.506, 9.4], [6.863, 2.955, 7.59], [2.055, 2.389, 6.915], [4.213, 3.126, 11.353], [2.635, 7.849, 12.776], [10.346, 6.828, 7.774], [1.585, 2.335, 8.473], [8.13, 5.674, 8.868], [1.075, 5.793, 18.16], [5.704, 0.287, 13.828], [5.366, 1.271, 12.532], [6.619, 6.899, 5.964], [0.444, 0.598, 14.085], [10.128, 1.562, 10.138], [10.405, 8.039, 12.643], [3.594, 10.123, 8.387], [2.75, 7.057, 6.127], [6.131, 4.819, 10.504], [7.617, 2.825, 9.794], [6.825, 9.868, 13.07], [6.418, 1.572, 5.387], [9.166, 7.465, 5.532], [0.498, 0.652, 12.431], [3.431, 10.082, 6.781], [10.021, 4.987, 6.022], [7.791, 7.989, 6.247], [2.642, 0.963, 6.417], [6.151, 4.342, 5.413], [6.517, 0.387, 7.731], [2.628, 6.974, 11.42], [9.306, 9.836, 11.034], [2.908, 9.734, 9.867], [4.6, 1.558, 11.135], [9.66, 3.036, 7.942], [7.687, 4.522, 9.987], [9.029, 7.041, 8.694], [10.364, 6.546, 6.162], [6.956, 3.012, 5.956], [6.589, 1.735, 8.617], [8.534, 3.008, 5.56], [9.867, 3.431, 6.368], [8.863, 4.753, 11.161], [7.142, 8.295, 13.339], [7.341, 9.453, 5.694], [5.995, 7.439, 23.607], [8.388, 9.188, 21.599], [3.188, 0.438, 23.554], [5.452, 3.924, 18.244], [5.666, 2.189, 21.796], [9.804, 0.435, 22.085], [5.995, 0.439, 23.607], [3.138, 9.19, 21.597], [9.533, 9.109, 15.819], [0.969, 9.675, 14.683], [9.0, 7.691, 17.246], [2.907, 2.228, 19.479], [8.066, 1.624, 16.09], [7.139, 9.188, 23.184], [1.771, 3.956, 19.651], [8.169, 2.164, 19.444], [4.553, 7.439, 22.08], [0.551, 4.53, 16.073], [2.874, 9.237, 19.58], [1.493, 2.174, 17.908], [8.111, 10.274, 16.912], [5.666, 5.688, 21.795], [3.137, 2.19, 21.598], [0.746, 0.435, 23.61], [3.137, 5.692, 21.598], [5.227, 4.445, 16.226], [8.436, 3.94, 23.559], [5.355, 7.574, 18.231], [1.891, 5.686, 23.185], [5.995, 3.94, 23.609], [0.416, 9.187, 21.797], [6.895, 0.722, 19.773], [7.14, 5.688, 23.185], [1.89, 2.186, 23.185], [6.743, 8.899, 18.683], [7.14, 2.188, 23.185], [0.745, 3.937, 23.613], [3.186, 3.938, 23.553], [3.89, 5.776, 17.996], [4.291, 7.449, 19.964], [8.387, 2.19, 21.6], [2.584, 5.882, 19.549], [1.73, 7.681, 19.674], [3.187, 7.439, 23.556], [9.803, 7.436, 22.085], [4.554, 3.94, 22.081], [4.294, 0.459, 19.989], [9.584, 3.887, 19.892], [9.102, 5.089, 17.649], [8.271, 5.538, 19.433], [0.415, 5.686, 21.798], [6.573, 5.944, 18.376], [4.187, 9.333, 17.993], [9.19, 7.366, 19.877], [0.415, 2.187, 21.8], [5.571, 0.43, 18.414], [4.296, 3.929, 19.919], [1.784, 0.408, 19.62], [0.747, 7.436, 23.61], [1.892, 9.185, 23.184], [9.803, 3.936, 22.086], [0.007, 9.666, 17.63], [8.436, 7.439, 23.56], [8.436, 0.437, 23.558], [7.025, 3.839, 19.595], [8.757, 9.061, 18.878], [4.555, 0.44, 22.082], [0.345, 3.847, 18.119], [5.665, 9.189, 21.794], [9.53, 0.427, 19.796], [8.387, 5.691, 21.6], [9.434, 2.157, 17.734], [7.454, 5.758, 15.582], [9.591, 7.481, 10.112], [4.358, 2.128, 18.064], [10.424, 6.33, 16.86], [4.444, 8.051, 14.598], [0.175, 7.345, 15.357], [4.029, 5.82, 16.135], [1.037, 1.981, 14.595], [6.505, 1.255, 14.839], [4.535, 9.883, 14.442], [8.206, 2.059, 12.458], [6.799, 2.206, 17.61], [0.357, 0.769, 18.42], [9.369, 0.48, 14.642], [8.737, 3.165, 14.866], [3.036, 6.914, 15.067], [0.082, 3.557, 14.626], [1.253, 7.891, 13.964], [5.303, 7.348, 16.217]]}, "structure_after_r2SCAN": {"cell_angstrom": [10.5, 10.5, 29.0], "elements": "Si Si O O Si O Si O O O O O Si O O O Si O O O O Si O O Si O O O O O Si O O O O O O Si O O Si O O O Si O O O O O O Si O Si O O O Si O Si Si O Si Si Si Si Si O Si O Si O O O O Hf O Hf O O Hf O O Hf Hf Hf O Hf Hf O Hf O O O O O O O O Hf Hf O O O Hf Hf O Hf O O O O O Hf O O Hf Hf O O O Hf O O O O O Hf O O O Hf Hf O O O O Hf Hf Hf O O O O Ba O O Ga Ga O Ga O O O Ba O Ga O O O Ga Ga O", "tags": "1110110010101001010011110011100110001110111001110010000001111010000001102221222211111211211112222121222122122211211222111121112111222122112121211111111111111111111", "positions_angstrom": [[9.336, 8.279, 11.478], [0.103, 4.89, 11.366], [7.852, 7.781, 11.86], [8.092, 8.083, 7.855], [0.199, 2.76, 9.167], [7.95, 8.227, 14.478], [3.524, 4.917, 7.88], [3.116, 3.634, 6.936], [1.268, 10.032, 9.893], [4.098, 6.416, 5.388], [0.252, 4.216, 12.79], [0.769, 2.7, 5.959], [0.176, 0.219, 10.858], [2.774, 8.664, 6.358], [2.64, 6.227, 7.521], [5.409, 1.554, 9.68], [5.498, 5.743, 6.02], [0.514, 4.058, 10.03], [1.29, 6.825, 5.432], [4.812, 10.078, 5.952], [3.006, 8.14, 10.171], [4.483, 4.628, 10.712], [1.22, 6.135, 11.226], [3.474, 0.377, 10.857], [6.309, 0.128, 6.146], [5.06, 5.32, 7.527], [5.701, 7.406, 13.283], [3.853, 5.91, 11.469], [3.548, 4.526, 9.394], [6.863, 2.955, 7.59], [2.055, 2.389, 6.915], [4.129, 3.156, 11.329], [2.65, 7.957, 12.676], [10.346, 6.828, 7.774], [1.585, 2.335, 8.473], [8.13, 5.674, 8.868], [0.933, 5.832, 18.009], [5.641, 0.28, 13.672], [5.333, 1.307, 12.414], [6.619, 6.899, 5.964], [0.474, 0.558, 14.004], [10.158, 1.59, 10.141], [10.415, 8.071, 12.596], [3.594, 10.123, 8.387], [2.75, 7.057, 6.127], [6.114, 4.802, 10.493], [7.604, 2.81, 9.783], [6.736, 9.869, 12.855], [6.418, 1.572, 5.387], [9.166, 7.465, 5.532], [0.627, 0.595, 12.355], [3.431, 10.082, 6.781], [10.021, 4.987, 6.022], [7.791, 7.989, 6.247], [2.642, 0.963, 6.417], [6.151, 4.342, 5.413], [6.517, 0.387, 7.731], [2.626, 7.012, 11.363], [9.296, 9.875, 11.013], [2.876, 9.74, 9.834], [4.524, 1.6, 11.064], [9.66, 3.036, 7.942], [7.681, 4.52, 9.996], [9.029, 7.041, 8.694], [10.364, 6.546, 6.162], [6.956, 3.012, 5.956], [6.589, 1.735, 8.617], [8.534, 3.008, 5.56], [9.867, 3.431, 6.368], [8.863, 4.773, 11.147], [7.033, 8.296, 13.16], [7.341, 9.453, 5.694], [5.913, 7.472, 23.346], [8.305, 9.221, 21.339], [3.105, 0.471, 23.294], [5.376, 3.949, 17.992], [5.584, 2.222, 21.536], [9.722, 0.468, 21.825], [5.912, 0.472, 23.347], [3.056, 9.222, 21.337], [9.441, 9.096, 15.649], [0.979, 9.647, 14.633], [8.851, 7.726, 17.071], [2.846, 2.248, 19.22], [8.031, 1.643, 15.927], [7.056, 9.221, 22.924], [1.711, 3.965, 19.399], [8.095, 2.21, 19.217], [4.471, 7.472, 21.82], [0.544, 4.53, 15.917], [2.806, 9.253, 19.321], [1.423, 2.174, 17.67], [8.034, 10.299, 16.718], [5.584, 5.721, 21.534], [3.055, 2.223, 21.338], [0.663, 0.468, 23.35], [3.055, 5.725, 21.338], [5.121, 4.457, 15.964], [8.353, 3.972, 23.299], [5.236, 7.59, 17.938], [1.808, 5.719, 22.925], [5.912, 3.973, 23.348], [0.333, 9.22, 21.537], [6.904, 0.674, 19.456], [7.058, 5.721, 22.925], [1.808, 2.219, 22.925], [6.614, 8.9, 18.404], [7.057, 2.22, 22.925], [0.663, 3.97, 23.353], [3.103, 3.971, 23.293], [3.77, 5.798, 17.739], [4.214, 7.477, 19.689], [8.305, 2.222, 21.34], [2.493, 5.91, 19.317], [1.656, 7.721, 19.439], [3.105, 7.472, 23.296], [9.72, 7.469, 21.825], [4.472, 3.972, 21.821], [4.253, 0.474, 19.728], [9.494, 3.934, 19.641], [8.995, 5.092, 17.394], [8.173, 5.582, 19.179], [0.333, 5.719, 21.538], [6.481, 5.975, 18.098], [4.102, 9.363, 17.705], [9.073, 7.409, 19.636], [0.332, 2.22, 21.54], [5.497, 0.426, 18.155], [4.223, 3.966, 19.652], [1.734, 0.426, 19.387], [0.664, 7.469, 23.35], [1.809, 9.218, 22.924], [9.72, 3.969, 21.826], [-0.097, 9.668, 17.435], [8.354, 7.472, 23.299], [8.354, 0.47, 23.297], [6.936, 3.876, 19.348], [8.605, 9.148, 18.71], [4.472, 0.473, 21.822], [0.283, 3.857, 17.895], [5.583, 9.222, 21.534], [9.487, 0.487, 19.576], [8.305, 5.723, 21.34], [9.379, 2.177, 17.514], [7.354, 5.752, 15.361], [9.625, 7.523, 10.076], [4.298, 2.146, 17.807], [10.277, 6.387, 16.742], [4.286, 8.044, 14.295], [0.028, 7.312, 15.197], [3.901, 5.812, 15.893], [1.024, 1.953, 14.52], [6.484, 1.226, 14.663], [4.458, 9.884, 14.257], [8.166, 1.907, 12.384], [6.744, 2.262, 17.37], [0.305, 0.767, 18.197], [9.364, 0.448, 14.452], [8.718, 3.144, 14.662], [2.85, 6.927, 14.872], [0.07, 3.526, 14.509], [1.268, 7.861, 13.939], [5.142, 7.33, 15.911]]}, "run_times": ["melt and quench of 2 cells with the learned potential PET-MAD, 64 runs (163 atoms): 2,168 to 7,586 s each on 4 vCPUs (AMD EPYC, Intel Xeon).", "r²SCAN relaxation, 128 runs (163 atoms): 116 to 710 s each on 16 vCPUs (AMD EPYC, Intel Xeon).", "HSE06 single point, 4 runs (163 atoms): 454 to 679 s each on 16 vCPUs (AMD EPYC)."]}